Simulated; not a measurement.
{"formula": "MnGe2", "space_group": "I4/mcm", "property": "altermagnetism and spin splitting", "method": {"name": "r²SCAN", "program": "dft", "known_error": "Its classing of a given order agreed with a second analysis for all 137 antiferromagnets in our tests, so it is as sure as the calculated order and structure."}, "notes": ["The remaining notes are on the crystal's structure and ground state.", "r²SCAN can give a metal moments that are too large, or that the real one lacks, and can choose the wrong order."], "caution": "The crystal's structure or ground state is in some doubt; see the notes after the results.", "values": {"is_altermagnet": false, "largest_spin_moment_within_a_sphere_μB": 2.69}, "structure": {"cell": {"a": 6.015, "c": 5.041}, "sites": [["Mn", "4a", 0, 0, 0.25], ["Ge", "8h", 0.1551, 0.6551, 0]], "relaxed_in": "r²SCAN", "starting_structure": "a calculated one from the Materials Project"}, "ground_state": {"method": "r²SCAN", "program": "dft", "energy_above_hull_meV_per_atom": 172, "magnetic_order": "antiferromagnetic"}, "notes_on_the_results": {"notes": ["In the calculated order, spins are parallel out to 2.52 Å, and opposed in half of the Mn–Mn pairs at 4.25 Å and in half at 4.94 Å. The real crystal's pattern can be another.", "It isn't an altermagnet, since a translation takes one spin's atoms to the other's, which makes the two spins' bands the same at every k-point. None of the orders that were searched is one.", "The remaining notes are on the crystal's structure and ground state.", "In its magnetic order, a distortion shifts atoms by up to 0.02 Å, which is averaged out in the structure that is given."]}}